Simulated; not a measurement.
{"material": "amorphous Hf₃₆Nb₂₉Y₂₉Si₆ oxide", "nominal_atomic_percent": {"Hf": 12.0, "Nb": 9.67, "O": 66.67, "Si": 2.0, "Y": 9.67}, "how_its_cells_were_made": "The learned potential PET-MAD-S 1.6 cooled 6 melts of about 100 atoms (starting temperature 4300 to 4500 K) at 95 to 99 K/ps, with its pressure corrected to DFT's, to 45% of their starting temperature, and then to 300 K in a few ps. VASP, in r²SCAN+rVV10 without spin, then relaxed each glass's atoms and volume at 0 K. Springs kept the hot anions from pairing. So fast a quench leaves more disorder than a real glass has, and the composition may really crystallise or unmix.", "cell": "Number 6 of 6. One cell's values scatter about the glass's.", "atoms_in_the_cell": {"Hf": 12, "Nb": 9, "O": 64, "Si": 2, "Y": 9}, "structure": {"method": "A learned potential's quench, last relaxed in r²SCAN+rVV10 by our DFT code.", "cubic_cell_side_angstrom": 10.72, "positions_angstrom": {"Hf": [[0.56, 2.39, 0.38], [3.01, 3.82, 9.24], [8.46, 1.36, 2.66], [4.39, 6.32, 4.95], [6.6, 9.32, 4.44], [5.57, 0.32, 7.47], [10.33, 6.18, 6.39], [3.08, 0.35, 9.44], [2.77, 7.42, 8.36], [10.58, 9.55, 8.13], [1.42, 7.88, 3.32], [0.15, 6.02, 9.8]], "Nb": [[4.39, 9.41, 1.42], [7.74, 5.64, 9.4], [8.38, 1.89, 8.79], [10.6, 2.02, 5.86], [1.1, 9.17, 0.25], [1.04, 4.4, 3.48], [6.22, 6.85, 1.85], [2.97, 2.92, 5.8], [5.01, 1.26, 4.1]], "O": [[6.5, 5.77, 7.94], [9.63, 1.09, 4.37], [4.76, 1.51, 9.08], [2.41, 8.93, 1.76], [2.98, 9.01, 9.93], [0.8, 0.37, 1.12], [4.13, 10.36, 3.17], [6.75, 0.58, 3.65], [5.96, 7.61, 5.23], [3.83, 7.13, 6.77], [4.99, 2.4, 5.66], [1.62, 3.13, 2.03], [9.26, 5.35, 0.04], [9.93, 2.47, 9.65], [4.69, 7.53, 0.74], [3.17, 7.81, 4.3], [6.71, 5.57, 0.49], [10.39, 8.37, 9.85], [1.11, 6.26, 7.95], [10.54, 8.52, 1.89], [7.1, 2.53, 1.79], [7.93, 7.97, 1.15], [7.3, 1.21, 10.11], [1.27, 2.55, 4.42], [4.15, 3.78, 0.1], [1.6, 8.79, 7.29], [9.64, 8.14, 7.01], [3.56, 10.6, 7.56], [8.41, 5.97, 5.68], [8.97, 10.68, 8.63], [6.04, 4.95, 5.23], [3.53, 0.46, 0.78], [6.25, 9.46, 8.3], [1.56, 2.56, 6.96], [7.76, 7.52, 9.31], [8.5, 8.92, 3.54], [4.83, 5.98, 2.83], [7.45, 6.02, 3.17], [1.29, 9.81, 4.12], [10.27, 4.99, 2.73], [5.2, 10.34, 5.56], [9.38, 5.68, 8.26], [3.11, 1.1, 4.94], [8.69, 10.42, 1.45], [0.1, 0.27, 6.59], [7.01, 1.7, 7.31], [1.25, 4.4, 10.29], [9.36, 2.71, 6.95], [0.17, 7.4, 4.79], [2.09, 2.06, 9.74], [8.12, 3.71, 4.06], [5.85, 8.63, 2.6], [3.38, 5.83, 9.4], [5.73, 10.18, 0.44], [7.44, 3.67, 9.06], [1.99, 5.95, 2.78], [7.82, 9.59, 5.91], [0.28, 4.62, 5.33], [1.06, 10.46, 9.48], [4.37, 2.23, 2.73], [3.86, 3.78, 7.39], [1.5, 7.11, 0.14], [9.73, 2.53, 1.71], [3.06, 4.55, 4.85]], "Si": [[7.55, 5.12, 4.58], [8.95, 8.89, 2.0]], "Y": [[3.27, 5.74, 0.94], [7.59, 9.62, 10.12], [9.92, 9.5, 5.1], [2.95, 9.61, 5.68], [5.4, 1.96, 0.52], [8.37, 4.35, 1.8], [2.15, 0.88, 2.81], [6.11, 3.75, 7.16], [7.31, 7.75, 7.12]]}}, "density": {"method": "The volume that VASP's r²SCAN+rVV10 gave after the learned potential's quench.", "known_error": "It was 4% from the measured density (root mean square) in 45 oxide glasses and dense films.", "g_per_cm3": 6.55}, "thermal_conductivity": {"method": "Calculated by the harmonic theory of Allen and Feldman, in r²SCAN+rVV10 without spin, by our plane-wave PAW DFT code. That relaxed the cell's atoms again at its volume, to 0.003 eV/Å, and found its force constants by perturbation theory, at 500 eV and Γ. They were interpolated to 4×4×4 wavevectors, with the long-ranged forces of the Born charges. A mode's diffusivity sums its couplings to the others by the heat flux, and we gave that sum's delta function a Gaussian's standard deviation of 1.1 meV, which is four spacings of the lower half of the modes. The modes have Bose–Einstein statistics, and the structure is frozen at every temperature. Anharmonicity, the long free paths of sound waves, any electrons' heat and a film's interfaces are left out.", "known_error": "It usually reads low, and it failed its check on films. For about 55 bulk oxide glasses at room temperature, it gave a median 0.8 of the measured value, and 0.65 to 1.1 for eight in ten. About a quarter of those were measured as diffusivities, which we multiplied by our own heat capacities. For 19 oxide and nitride films the median was 0.8 too, but that range was 0.5 to 1.6, and it predicted the changes between one laboratory's films no better than assuming none. In–Zn and In–Ga–Zn oxides read 0.45 to 0.75, and no oxide of Hf or Zr could be checked. Other temperatures are nearly unchecked, and the cold values can be much lower still, as Si₃N₄'s was at 100 K.", "cautions": ["Some of these results are doubtful; see the notes after them."], "at_300_k_w_per_m_k": 0.839, "along_x_y_and_z_at_300_k_w_per_m_k": [0.805, 0.836, 0.877], "by_temperature_w_per_m_k": {"100 K": 0.424, "150 K": 0.584, "200 K": 0.699, "250 K": 0.781, "300 K": 0.839, "400 K": 0.911, "500 K": 0.952, "600 K": 0.976}, "notes_on_the_results": {"cautions": ["In this cell, some interpolated modes away from Γ are imaginary, and are left out."]}}, "dielectric_response": {"method": "Perturbation theory in r²SCAN+rVV10 by our DFT code, on a shifted 2×2×2 mesh, with the ions' part from the harmonic modes at Γ. One soft mode can dominate that part in a cell.", "known_error": "These weren't themselves checked against measurements. In 356 oxide cells both constants were a median 2% above those of a method in VASP, whose static constant erred by about 25% against measured oxides. That one was 1.6 to 1.8 times too high for five of nine films with much La or Zr, and only 0.4 to 0.6 of the four highest measured constants, those of Nb₂O₅, SrTa₂O₆, LaLuO₃ and a bismuth borate.", "electronic_dielectric_constant": 4.34, "static_dielectric_constant": 20.7, "mean_born_charges_e": {"Hf": 5.12, "Nb": 5.85, "O": -2.45, "Si": 3.54, "Y": 3.97}}, "run_times": ["r²SCAN+rVV10 relaxation, perturbation theory with a field and Allen–Feldman sums in our DFT code (96 atoms): 636 s on 16 vCPUs (AMD EPYC)."]}